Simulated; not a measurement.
{"formula": "Pt3Al2", "space_group": "I4/mmm", "property": "Bader charges", "method": {"name": "r²SCAN, with Bader's analysis of the density", "program": "our DFT code", "known_error": "In our tests on over 100 crystals, our DFT code's and VASP's mean charges of an element differed by 0.01 e in the median, and by about 0.3 e at most, in perchlorates, where our DFT code's match a calculation with all the electrons."}, "notes": ["Sites are numbered by element in the order of the structure's list, and are given only where an element's atoms differ by 0.05 e or more.", "A Bader charge is not an oxidation state: in a salt it's usually smaller, and in an alloy it also counts how the atoms share the space.", "Our own script averages the atoms' charges, and gives any maximum of the density on a bond between two like atoms of a non-metal or metalloid to those atoms.", "Electrons between the atoms, as in an electride, count as an atom's unless the density has a maximum there.", "The values leave out spin–orbit coupling."], "caution": "The crystal's structure or ground state is in some doubt; see the notes after the results.", "values": {"mean_charges_e": {"Pt": -1.49, "Al": 2.24}, "charges_of_unlike_sites_e": {"Pt1": -1.83, "Pt2": -1.32}, "mean_basin_volumes_Å3": {"Pt": 21.3, "Al": 4.6}}, "structure": {"cell": {"a": 3.062, "c": 15.572}, "sites": [["Pt", "2a", 0, 0, 0], ["Pt", "4e", 0, 0, 0.1857], ["Al", "4e", 0, 0, 0.3986]], "relaxed_in": "r²SCAN", "starting_structure": "a calculated one from the Alexandria database"}, "ground_state": {"method": "r²SCAN", "program": "our DFT code", "energy_above_hull_meV_per_atom": 76, "magnetic_order": "none"}, "notes_on_the_results": {"notes": ["The remaining notes are on the crystal's structure and ground state.", "Started from a learned potential's guess instead, DFT relaxes the crystal into another form, with space group I4/mmm and 14.53 Å³ per atom, which is 14 meV per atom lower.", "Another structure of this formula, one built by analogy with a form of Pt₃In₂, in space group P6_3/mmc, lies 13 meV per atom below the crystal."]}, "run_times": {"this_property": ["Our DFT code, r²SCAN single point with Bader charges (5 atoms, 1,152 k-points): 10 s on 4 vCPUs (AMD EPYC)."]}}